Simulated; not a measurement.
{"formula": "La2NiRh3Sb4", "space_group": "P-4m2", "property": "plasma frequency and Fermi velocity", "method": {"name": "r²SCAN", "program": "The DFT code and BoltzTraP2 26.3.1", "known_error": "In our tests on 28 metals, its plasma frequencies missed the measured ones by 13% in the median and were mostly too high, most of all in the magnets Fe and FeSn, at 1.7 and 2.6 times the measured."}, "notes": ["BoltzTraP2 interpolated the bands from 252 irreducible k-points. The sums over the Fermi surface are at 300 K, without spin–orbit coupling. The plasma frequency is Drude's, unscreened. All electrons are taken to have one mean free path λ, which isn't calculated. Correlations that make electrons heavier are left out."], "structure": {"cell": {"a": 4.576, "c": 10.29}, "sites": [["La", "2g", 0, 0.5, 0.2421], ["Ni", "1a", 0, 0, 0], ["Rh", "1b", 0.5, 0.5, 0], ["Rh", "2g", 0, 0.5, 0.6223], ["Sb", "1c", 0.5, 0.5, 0.5], ["Sb", "1d", 0, 0, 0.5], ["Sb", "2g", 0, 0.5, 0.8758]], "relaxed_in": "r²SCAN", "starting_structure": "a calculated one from the Alexandria database"}, "values": {"plasma_frequency_eV": 3.75, "rms_fermi_velocity_1e5_m_per_s": 4.29, "resistivity_times_mean_free_path_1e-16_ohm_m2": 15.8, "lowest_plasma_frequency_eV": 2.72, "highest_plasma_frequency_eV": 4.17, "resistivity_times_mean_free_path_along_best_axis_1e-16_ohm_m2": 13.1, "resistivity_times_mean_free_path_along_worst_axis_1e-16_ohm_m2": 26.9}, "ground_state": {"method": "r²SCAN", "program": "dft", "energy_above_hull_meV_per_atom": 13, "magnetic_order": "none"}, "notes_on_the_results": {"notes": ["The plasma frequency is 4.17 eV in the ab plane and 2.72 along c, with a root mean square of 3.75. On their own k-mesh, these sums have 0.63 states per eV and atom at the Fermi level.", "The resistivity times λ is 13.1 × 10⁻¹⁶ Ω m² in the ab plane and 26.9 along c, with a harmonic mean of 15.8."]}, "run_times": {"this_property": ["r²SCAN single point with band energies (10 atoms, 196 k-points, bands at 50 k-points): 30 s on 4 vCPUs (AMD EPYC).", "r²SCAN single point with band energies, 4 runs (10 atoms, 196 k-points): from 14 s (bands at 105 k-points) to 34 s (bands at 320 k-points) on 16 vCPUs (AMD EPYC), summing to 1.8 min.", "BoltzTraP2, band interpolation and Boltzmann transport, 3 runs (10 atoms, 7 bands): from 2 s (50 irreducible k-points) to 4 s (252 irreducible k-points) on 4 vCPUs (AMD EPYC), summing to 9 s.", "Together these used 32 vCPU-minutes."]}}